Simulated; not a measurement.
{"formula": "C6H8CdCl2N2", "space_group": "P2_1/m", "property": "pair of antisites", "of": {"defect": "Cl and N on each other's sites", "charge": 0}, "method": {"name": "r²SCAN+rVV10 supercell, relaxed in a fixed cell", "program": "dft", "known_error": "It wasn't checked against measurement; in our tests larger cells changed it by up to 0.52 eV, and may change it by more where the two atoms aren't neighbours or leave their sites."}, "notes": ["Only the neutral defect was calculated, though in a crystal with a gap a charged one may cost less.", "An element's sites are numbered in the order in which the structure lists them.", "The remaining notes are on the crystal's structure and ground state.", "The gap in r²SCAN+rVV10 is typically 20 to 30% too narrow, by our tests."], "values": {"energy_to_exchange_two_nearby_atoms_eV": null}, "structure": {"cell": {"a": 6.062, "b": 7.517, "c": 9.954, "beta": 107.63}, "sites": [["N", "4f", 0.3421, 0.0587, 0.1892], ["H", "4f", 0.1741, 0.0848, 0.6068], ["H", "4f", 0.2546, 0.5779, 0.4105], ["H", "4f", 0.4015, 0.5655, 0.2211], ["H", "4f", 0.459, 0.1149, 0.1467], ["Cd", "2a", 0, 0, 0], ["C", "4f", 0.2119, 0.1576, 0.5224], ["C", "4f", 0.2573, 0.0663, 0.4125], ["C", "4f", 0.3074, 0.1568, 0.3034], ["Cl", "2e", 0.1135, 0.25, 0.8499], ["Cl", "2e", 0.7607, 0.25, 0.0827]], "relaxed_in": "r²SCAN+rVV10", "starting_structure": "a measured one from the Crystallography Open Database"}, "ground_state": {"method": "r²SCAN+rVV10", "program": "dft", "energy_above_hull_meV_per_atom": 137, "magnetic_order": "none"}, "notes_on_the_results": {"notes": ["Its energy isn't settled. Of the 19 atoms over 5.0 Å away, it moves 8 by more than the 0.5 Å that is allowed. The largest such move is H's 0.89 Å, so the supercell may be too small for it, or the crystal unstable. In a supercell of 76 atoms that repeats every 9.7 Å, the calculation gave 5.09 eV for the exchange of Cl2–N (3.65 Å). A lone swap's energy in this crystal may be very different, so nothing here counts as a value. A learned potential (PET-OMat) gave DFT its first guess. Cl2–N (3.47 Å) and Cl2–N (3.36 Å) don't count, since on relaxing one of the two atoms goes back to its own site. But the exchange of Cl2–N (3.47 Å) then leaves another defect, with an atom of H 2.8 Å from the nearest H site. That takes only about 3.2 eV, on the relaxation's k-points and with no further check, so the crystal may disorder more easily than its swap suggests."]}, "run_times": {"this_property": ["The learned potential PET-OMat, relaxations of a supercell with an antisite pair (76 atoms, 4 defect positions): 3.4 min on 16 vCPUs (AMD EPYC).", "r²SCAN+rVV10 relaxation in a fixed cell, 5 runs (76 atoms, 8 k-points): from 34 s (9 steps) to 1.8 min (29 steps) on 16 vCPUs (AMD EPYC), summing to 5.9 min.", "r²SCAN+rVV10 single point, 10 runs: from 10 s (38 atoms, 36 k-points) to 25 s (76 atoms, 8 k-points, spin-polarised) on 16 vCPUs (AMD EPYC), summing to 3.3 min.", "r²SCAN+rVV10 single point (38 atoms, 16 k-points): 14 s on 4 vCPUs (AMD EPYC).", "Together these used 3.4 vCPU-hours.", "Its runs, timed or not, include those on the perfect crystal."]}}